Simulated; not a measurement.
{"formula": "Hf4BN3", "space_group": "Pm-3m", "property": "electron–phonon coupling and superconductivity", "method": {"name": "Harmonic phonons and their coupling to the electrons by linear response in PBEsol, with spin–orbit coupling, and then the isotropic Eliashberg equations, with an assumed μ* of 0.13, the conventional value (arXiv:cond-mat/9604124), which we take at the phonons' root mean square energy", "program": "dft", "known_error": "In our tests on 11 heavy superconductors it gave 0.4 to 3.4 times the measured transition temperatures, and typically 0.8 times."}, "notes": ["The mesh of phonons stands for a supercell 14 Å wide. The electrons' smearing of 0.4 eV, with which the phonons were calculated, can hide a weak charge-density wave. For the sums over the Fermi surface, the phonons and their coupling were interpolated onto a much denser mesh.", "Our own script gets the gap at 0 K, which is Δ and not 2Δ, from the isotropic transition by Mitrović's fit, the coherence length from that gap, and the penetration depth from λ and the plasma energy, as means over directions for a crystal without defects.", "It's in PBEsol since we don't run r²SCAN's linear response with spin–orbit coupling."], "caution": "Some of these results are doubtful; see the notes after them.", "structure": {"cell": {"a": 4.592}, "sites": [["Hf", "1a", 0, 0, 0], ["Hf", "3c", 0, 0.5, 0.5], ["B", "1b", 0.5, 0.5, 0.5], ["N", "3d", 0.5, 0, 0]], "relaxed_in": "r²SCAN", "starting_structure": "a calculated one, made by putting other elements into a structure from the Materials Project or the Crystallography Open Database and relaxing it with the learned potential PET-OMat"}, "values": {"electron_phonon_coupling_lambda": 0.52, "lambda_by_the_element_that_moves": {"Hf": 0.3, "B": 0.04, "N": 0.17}, "three_lowest_branches_share_of_lambda_percent": 26, "most_strongly_coupled_share_of_the_zone_that_gives_half_of_lambda_percent": 42, "superconducting_temperature_K": 2.2, "superconducting_temperature_at_other_mu_star_K": {"0.10": 3.7, "0.16": 1.2}, "superconducting_temperature_anisotropic_K": 2.6, "superconducting_temperature_by_mcmillans_formula_K": 2.8, "superconducting_temperature_by_allen_and_dynes_formula_K": 2.8, "superconducting_gap_meV": 0.33, "gap_spread_percent": 62, "london_penetration_depth_nm": 44, "coherence_length_nm": 300, "sommerfeld_coefficient_with_phonon_enhancement_mJ_per_K2_per_mol_of_formula_units": 7.9, "states_of_both_spins_at_fermi_level_per_eV_per_atom": 0.27, "plasma_energy_eV": 5.6, "root_mean_square_fermi_speed_1e6_m_per_s": 0.72, "coupling_weighted_logarithmic_mean_phonon_energy_meV": 28, "coupling_weighted_root_mean_square_phonon_energy_meV": 43, "lambda_times_mean_square_phonon_energy_meV2": 960, "phonon_energy_below_which_half_of_lambda_lies_meV": 22, "highest_phonon_energy_meV": 86}, "ground_state": {"method": "r²SCAN", "program": "dft", "energy_above_hull_meV_per_atom": 0, "magnetic_order": "none"}, "notes_on_the_results": {"notes": ["The values aren't for the structure given, but for the one to which it relaxes again in PBEsol without spin–orbit coupling, where its volume is 1.8% smaller.", "The anisotropic transition temperature is from equations that let the gap vary over the Fermi surface, and follow the density of states away from the Fermi level. At a quarter of that temperature, the middle 90% of the states at the Fermi level have gaps of 0.25 to 0.48 meV, a spread of 62% of their mean.", "With an eighth of the points on the mesh for the Fermi surface, λ comes out within 1%, and the transition within 0.1 K. The full mesh's density of states is within 3% of the converged one. The phonons' own mesh wasn't refined. The phonons were calculated directly at none of the wavevectors that would double the primitive cell, so an instability there could be missed."]}, "run_times": {"this_property": ["PBEsol single point, 2 runs (8 atoms): 4 s (11×11×11 k-mesh) and 6 s (5×5×5 k-mesh) on 4 vCPUs (Intel Xeon).", "PBEsol relaxation (8 atoms, 500 k-points, 5 steps): 12 s on 4 vCPUs (Intel Xeon Platinum 8488C).", "PBEsol+SOC DFPT electron–phonon coupling with its ground state, Boltzmann resistivity and Eliashberg equations (8 atoms, 6×6×6 k-mesh, 3×3×3 q-mesh, 18×18×18 fine k- and q-mesh): 22 min on 60 vCPUs (Intel Xeon).", "Together these used 23 vCPU-hours."]}}